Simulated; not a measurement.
{"formula": "Ca4FeN4", "space_group": "Ibca", "property": "surface energy and band edges", "of": {"face": "(1 0 1)", "termination": "half a plane of N, with CaN at 0.18 Å beneath it as cut"}, "method": {"name": "r²SCAN on a slab, with HSE06 for the band edges that are marked so", "program": "dft", "known_error": "Magnets with a gap are untested, and on ten faces of other crystals ionisation energies were on average 0.8 eV too low in r²SCAN and 0.4 eV off in HSE06, and up to 1.7 and 1.1 too low."}, "notes": ["The slab was started in the crystal's magnetic order, and no other was tried at the face.", "The band edges are the crystal's own, and leave out the face's states in the gap.", "The moments are sizes, for each element's outermost atoms, however deep those lie. Each is within a sphere whose radius is about 0.4 of its atom's shortest bond, so a change in that bond at the face changes the value by that alone.", "The cut leaves half of one plane on each side, and a face that ends in a whole plane can have very different values.", "The cut breaks 22.3 Ca–N (2.42 to 2.77 Å) and 5.0 Fe–N (1.70 to 1.72 Å) bonds per nm², for the two new faces together.", "The slab's atoms weren't shaken in DFT, so any distortion that orders the orbitals at the face may have been missed. In our tests with a U on six faces whose ions have a choice of orbitals, shaking lowered two surface energies, by 12 and 23%.", "The slab is bare and stoichiometric. A learned potential (PET-OMat) chose its cut and starting positions, from which r²SCAN relaxed it, with its middle held. A reconstruction may have been missed.", "The remaining notes are on the crystal's structure and ground state.", "r²SCAN can choose the wrong magnetic order, or give one to a crystal that really has none."], "caution": "Some of these results are doubtful; see the notes after them.", "structure": {"cell": {"a": 6.826, "b": 6.938, "c": 22.241}, "sites": [["Ca", "8d", 0.25, 0.0021, 0], ["Ca", "8e", 0, 0.25, 0.1107], ["Ca", "16f", 0.1711, 0.1022, 0.3067], ["Fe", "8e", 0, 0.25, 0.4217], ["N", "8e", 0, 0.25, 0.2205], ["N", "8e", 0, 0.25, 0.4992], ["N", "16f", 0.1501, 0.1, 0.8826]], "relaxed_in": "r²SCAN", "starting_structure": "a calculated one from the Open Quantum Materials Database", "slab": {"atoms": 108, "thickness_A": 19.6, "surface_cell": {"a": 6.94, "b": 12.14, "gamma": 106.6}}}, "values": {"surface_energy_J_per_m2": 1.28, "ionisation_energy_eV": 3.16, "electron_affinity_eV": 2.07, "ionisation_energy_hse06_eV": 3.4, "electron_affinity_hse06_eV": 1.7, "gap_at_face_eV": 0.75, "filled_surface_states_above_valence_top_eV": 0.18, "empty_surface_states_below_conduction_bottom_eV": 0.16, "tensile_surface_stress_averaged_over_directions_N_per_m": 0.5, "outer_atoms_move_out_from_slab_middle_A": {"N": 0.06}, "moment_within_spheres_of_topmost_atoms_μB": {"Fe": 1.74}, "their_moment_within_spheres_in_the_crystal_μB": {"Fe": 1.49}}, "ground_state": {"method": "r²SCAN", "program": "dft", "energy_above_hull_meV_per_atom": 0, "magnetic_order": "antiferromagnetic"}, "notes_on_the_results": {"notes": ["Relaxing forms new Fe–N bonds of 1.66 Å in place of severed ones.", "It moves Ca atoms by up to 2.7 Å, so the values are of a face that has rearranged, and may no longer end as it was cut.", "Another cut of this face, which the learned potential puts about as low or lower, wasn't calculated to the end or failed a check.", "The remaining notes are on the crystal's structure and ground state.", "Without a U, the gap in r²SCAN of a compound with moments on an open d shell can be several times too narrow."]}, "run_times": {"this_property": ["The learned potential PET-OMat, first guess at the structure, which DFT may not use (36 atoms): 11 s on 4 vCPUs (AMD EPYC).", "The learned potential PET-OMat, screening and relaxations of candidate slabs, 5 runs: from 97 s (at most 96 atoms, 1 face) to 14 min (at most 200 atoms, 10 faces) on 16 vCPUs, summing to 27 min.", "r²SCAN relaxation in a fixed cell, 6 runs (spin-polarised, cell with vacuum): from 29 s (36 atoms, 9 k-points, 6 steps) to 8.8 min (108 atoms, 8 k-points, 6 steps) on 16 vCPUs (Intel Xeon), summing to 28 min.", "r²SCAN single point, 16 runs (spin-polarised): from 27 s (36 atoms, 24 k-points) to 1.8 h (108 atoms, 40 k-points, cell with vacuum) on 16 vCPUs (Intel Xeon), summing to 2.7 h.", "r²SCAN single point with band energies, 4 runs (spin-polarised): from 12 s (36 atoms, 15 k-points, bands at 1 k-point) to 21 min (108 atoms, 15 k-points, bands at 17 k-points, cell with vacuum) on 16 vCPUs (Intel Xeon), summing to 36 min.", "HSE06 single point with band energies (36 atoms, 15 k-points, bands at 2 k-points, spin-polarised): 90 s on 16 vCPUs (Intel Xeon).", "HSE06 single point, 2 runs (spin-polarised, cell with vacuum): 4.3 min (36 atoms, 9 k-points) and 18 min (72 atoms, 6 k-points) on 16 vCPUs (Intel Xeon).", "HSE06 single point (72 atoms, 6 k-points, spin-polarised, cell with vacuum): 11 min on 32 vCPUs (Intel Xeon).", "Together these used 80 vCPU-hours.", "These runs were for 4 cuts of its faces together."]}}